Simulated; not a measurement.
{"formula": "Ta2O5", "space_group": "C2/c", "property": "a dopant's or impurity's charge states, levels and formation energy", "of": {"defect": "Pb on Ta's site"}, "series": ["Guests on Ta's site in Ta2O5 (C2/c)", "Pb on Ta's site in different crystals"], "results": {"r²SCAN": {"method": {"name": "r²SCAN supercell at one k-point, searched from several starting structures in PBEsol, corrected for its size, and set against HSE06's band edges, with the energies of the states that are stable or nearly so from a larger supercell of 168 atoms", "program": "VASP 6.6.1 for the supercells and the alignment of the band edges, and our DFT code for the host's permittivities, gap in HSE06 and competing phases, with our own scripts for the search, the relaxations and the size correction", "known_error": "As it's run here, 23 levels of single acceptors were 0.20 eV from measured ones on average, or 48% of their mean depth, and mostly too deep. It gave no value for 1 more, which may be the harder ones. The tests of the method as it's run here weren't blind: the calculation, and our rules for which values count, were refined after results on those cases had been seen, though nothing was fitted to them. With earlier builds and no larger supercell, a blind test missed our pass mark on 15 acceptors, whose depths were 0.20 eV from measured ones on average (75% of the mean depth), and mostly too large. Localised holes have come out as much as 0.8 eV too deep, which for Zn in Ga₂O₃ was 108% of the measured depth. Formation energies were checked only for 8 interstitial 3d metals in Si, and were 0.43 eV (16%) from measured ones on average, and mostly too low.", "formation_energies": "They are VASP's, all shifted by under 0.01 eV, which is our DFT code's difference from it on single points at a charge of −1, each with its own elements. That is because VASP's PAW files here are lighter."}, "values": {"host_band_gap_in_HSE06_eV": 4.74, "stable_charges": [1, 0, -1, -3], "transition_levels": [{"charges": "+1/0", "above_valence_band_eV": null, "below_conduction_band_eV": null}, {"charges": "0/-1", "rests_on": "the carrier's orbital in the distorted cell without it, which avoids self-interaction", "above_valence_band_eV": 0.96, "below_conduction_band_eV": 3.78, "kind": "hole localised at the defect"}, {"charges": "-1/-3", "above_valence_band_eV": 3.29, "below_conduction_band_eV": 1.45}], "formation_energy_with_fermi_level_at_valence_band_top_eV": {"+1": 3.58, "0": 3.95, "-1": 4.91, "-2": 8.42, "-3": 11.5}, "formation_energy_with_fermi_level_in_mid_gap_eV": 2.54, "growth_for_these_energies": {"favours_the_defect": "most", "chemical_potentials_from_elements_at_0_K_eV": {"Pb": -2.27, "Ta": -8.07}, "in_equilibrium_with": ["O₂ gas at 1000 K and 1 bar", "solid PbTa₄O₁₁ from the Materials Project"]}, "unpaired_electrons": {"+1": 0, "0": 1, "-1": 0, "-3": 0}, "capture_of_a_carrier": {"charge_before": 0, "captures": "electron", "zero_phonon_line_eV": 3.78, "relaxation_energy_eV": 1.26, "mean_phonon_energy_meV": 51, "huang_rhys_factor": 24.9, "classical_barrier_to_nonradiative_capture_eV": 1.26, "emission_peak_if_radiative_eV": 2.52, "emission_width_at_300_K_eV": 0.69}, "further_charges_may_be_stable": true}, "bader_charges": {"method": "Bader's partition of r²SCAN's density in our DFT code, on VASP's structures and spins, in units of e. They are usually much smaller than formal charges.", "by_the_cell's_charge": {"+1": {"guest": 2.27, "atom_that_it_replaces": 3.05, "nearest_neighbours": [{"element": "O", "count": 6, "mean_charge": -1.0, "in_the_perfect_crystal": -1.23}]}, "−1": {"guest": 2.3, "atom_that_it_replaces": 3.05, "nearest_neighbours": [{"element": "O", "count": 6, "mean_charge": -1.18, "in_the_perfect_crystal": -1.23}]}, "−3": {"guest": 1.51, "atom_that_it_replaces": 3.05, "nearest_neighbours": [{"element": "O", "count": 6, "mean_charge": -1.18, "in_the_perfect_crystal": -1.23}]}}}, "second_code": {"method": "Our DFT code repeated the stable states in r²SCAN as single points on VASP's structures and spins, with its own PAW files and its own energies of the elements. It then searched each for a lower electronic state, with the spin free and the atoms held. The structures, the band edges, any change in a larger supercell and any hydrogen-like estimate are taken from the first calculation, so those aren't checked. For a localised carrier only the closed shell at its structure was repeated, since its energy is taken from that.", "levels_above_valence_band": {"(0/−1)": {"VASP_eV": 0.96, "dft_eV": 0.95, "difference_as_percent_of_the_gap": -0.1}, "(−1/−3)": {"VASP_eV": 3.29, "dft_eV": 3.29, "difference_as_percent_of_the_gap": -0.1}}, "formation_energy_from_the_elements_in_mid_gap": {"VASP_eV": 8.33, "dft_eV": 8.34, "difference_as_percent": 0.0}, "search_by_charge": {"+1": "It found no state more than 0.05 eV lower.", "−1": "It found no state more than 0.05 eV lower.", "−3": "It found no state more than 0.05 eV lower."}}, "g0w0": {"method": "Our DFT code ran G₀W₀ from r²SCAN, without spin–orbit coupling, on the host's own cell, with a k-mesh of 3×3×3, and on the defect's closed shells, with the supercell's 70 sites and one k-point. A closed shell's quasiparticle gives the level with the atoms held, and our own code corrects that for the cell's size, taking its charge as a point. VASP's energy of the relaxation that follows is added where an electron leaves, and subtracted where one arrives. A level that takes several electrons at once is the mean of its steps. These levels weren't converged in the cell's size or checked against measurements, and a d or f level can depend strongly on the functional from which G₀W₀ starts.", "host's_gap_eV": 4.9, "levels": {"(−1/−3)": {"r²SCAN's_level_as_percent_of_HSE06's_gap": 70, "G₀W₀'s_level_above_its_valence_band_eV": 3.26, "as_percent_of_its_gap": 66, "steps": [{"from_charge": -1, "to_charge": -2, "G₀W₀'s_level_with_the_atoms_held_eV": 4.5, "r²SCAN's_relaxation_energy_eV": 0.91, "change_in_a_larger_supercell_eV": 0.04}, {"from_charge": -3, "to_charge": -2, "G₀W₀'s_level_with_the_atoms_held_eV": 1.97, "r²SCAN's_relaxation_energy_eV": 0.84, "change_in_a_larger_supercell_eV": 0.07}]}}}}, "HSE06": {"method": {"name": "HSE06 supercell at one k-point, with the atoms relaxed from where r²SCAN left them after a search in PBEsol, and corrected for its size, with r²SCAN's changes of energy in a larger supercell of 168 atoms", "program": "Our DFT code, after the semilocal runs in VASP 6.6.1, with our own scripts for the search, the relaxations and the size correction", "known_error": "As it's run here, 22 levels of single acceptors were 0.12 eV from measured ones on average, or 29% of their mean depth. It gave no value for 2 more, which may be the harder ones. The tests of the method as it's run here weren't blind: the calculation, and our rules for which values count, were refined after results on those cases had been seen, though nothing was fitted to them. It usually binds a localised hole less deeply than the study in r²SCAN does."}, "values": {"host_band_gap_eV": 4.75, "stable_charges": [1, 0, -1, -3], "transition_levels": [{"charges": "+1/0", "above_valence_band_eV": 0.66, "below_conduction_band_eV": 4.09}, {"charges": "0/-1", "above_valence_band_eV": 0.94, "below_conduction_band_eV": 3.81}, {"charges": "-1/-3", "above_valence_band_eV": 3.36, "below_conduction_band_eV": 1.39}], "capture_of_a_carrier": {"charge_before": 0, "captures": "electron", "zero_phonon_line_eV": 3.81, "relaxation_energy_eV": 1.5, "mean_phonon_energy_meV": 49, "huang_rhys_factor": 30.8, "classical_barrier_to_nonradiative_capture_eV": 0.89, "emission_peak_if_radiative_eV": 2.31, "emission_width_at_300_K_eV": 0.74}, "further_charges_may_be_stable": true}}, "DD-RSH-CAM": {"method": {"name": "DD-RSH-CAM supercell at one k-point, with the atoms relaxed from where r²SCAN left them after a search in PBEsol, and from its own state with a further hole, and corrected for its size, with r²SCAN's changes of energy in a larger supercell of 168 atoms", "program": "Our DFT code, after the semilocal runs in VASP 6.6.1, with our own scripts for the search, the relaxations and the size correction", "known_error": "As it's run here, 20 levels of single acceptors were 0.53 eV from measured ones on average, or 122% of their mean depth, and mostly too deep. We count that as a miss. It gave no value for 4 more, which may be the harder ones. The tests of the method as it's run here weren't blind: the calculation, and our rules for which values count, were refined after results on those cases had been seen, though nothing was fitted to them. Localised holes have come out over 1 eV too deep, which for Li in MgO is over 150% of the measured depth."}, "values": {"host_band_gap_eV": 5.64, "stable_charges": [0, -1, -3], "further_charges_may_be_stable": true, "transition_levels": [{"charges": "0/-1", "above_valence_band_eV": 1.83, "below_conduction_band_eV": 3.81}, {"charges": "-1/-3", "above_valence_band_eV": 4.01, "below_conduction_band_eV": 1.64}], "capture_of_a_carrier": {"charge_before": 0, "captures": "electron", "zero_phonon_line_eV": 3.81, "relaxation_energy_eV": 1.63, "mean_phonon_energy_meV": 49, "huang_rhys_factor": 33.0, "classical_barrier_to_nonradiative_capture_eV": 0.73, "emission_peak_if_radiative_eV": 2.18, "emission_width_at_300_K_eV": 0.78}}}}, "agreement": "The functionals r²SCAN, HSE06 and DD-RSH-CAM agree that this defect can turn negative (an acceptor level), but not on whether it can also turn positive (a donor level): in r²SCAN and HSE06 it is stable at a charge of +1, 0, −1 and −3; in DD-RSH-CAM at 0, −1 and −3. A level counts here however deep it is, and needn't dope the crystal. In DD-RSH-CAM a state at a disputed charge isn't counted, so that difference may not be real. Further charges may be stable in each. Of the levels that can be compared, (0/−1) differs most: r²SCAN, HSE06 and DD-RSH-CAM put it 20%, 20% and 32% of the way up their gaps, and differ by 12% of the gap. Levels that aren't settled in r²SCAN are left out of this comparison, and may differ more. These results aren't independent: the hybrids start from r²SCAN's structures and spins, from each other's, or from their own with a further hole, and try no other charge, and r²SCAN takes HSE06's band edges. At a charge of +1 their spins differ, with a net moment of 0 μB in r²SCAN, 0 μB in HSE06 and 2 μB in DD-RSH-CAM.", "formation_energy_from_the_elements_in_mid_gap": {"about": "The guest comes from its element at 0 K, and any atom that it replaces returns to its own, so no compound limits their chemical potentials. The Fermi level is in the middle of HSE06's gap, and each method has its own lowest charge there. The elements have r²SCAN's structures and magnetic orders in each method, but for weak moments and moves worth under 0.05 eV, and any change that r²SCAN found in a larger supercell is added in each, unless the notes on HSE06 say otherwise. Unless it's noted otherwise, the r²SCAN and rev-vdW-DF2 values are VASP's, shifted by our DFT code's difference from it on single points in r²SCAN. The HSE06 value comes from the same code and supercells as its levels, with no dispersion forces. The rev-vdW-DF2 value comes from single points in VASP on r²SCAN's structures and spins, at each charge within 0.5 eV of the lowest in r²SCAN. HSE06's and rev-vdW-DF2's formation energies haven't been checked against measurements. HSE06's value rests on elemental Ta, and a hybrid is poorly suited to a metal with partly filled d bands.", "r²SCAN": {"program": "VASP, shifted towards our DFT code", "charge": -1, "energy_eV": 8.34}, "HSE06": {"program": "our DFT code", "charge": -1, "energy_eV": 8.54, "by_charge_with_fermi_level_at_valence_band_top_eV": {"+1": 9.32, "0": 9.98, "−1": 10.92, "−3": 17.64}}, "rev-vdW-DF2": {"program": "VASP, shifted towards our DFT code", "charge": -1, "energy_eV": 8.08}, "agreement": {"on_the_sign": "they agree", "spread_eV": 0.46, "spread_as_percent_of_the_mean_size": 6}}, "explaining_quantities": {"about": "These are for the first supercell, and the charges that came out stable, except those whose energy is only an estimate. Each functional relaxes from the last one's structure, and stops once it's predicted to gain under 8 meV more (16 in r²SCAN, after its first step), so distances may be a few hundredths of an Å off its own minimum, or still the last one's. One k-point can split bonds that should be equal, by as much as 6% for a soft centre in a narrow gap, and so a splitting of that size doesn't show a real distortion. A guest's move off its site may be false too. Orbitals are Kohn–Sham ones at the supercell's one k-point, which misses the band edges, and count from that functional's own valence-band top with no correction for the cell's charge, so they aren't transition levels. The nearest atoms needn't all be bonded.", "host_band_edges_on_r²SCAN's_structure_with_the_mean_potentials_aligned": {"r²SCAN": {"valence_band_top_eV": 0.0, "conduction_band_bottom_eV": 3.63}, "HSE06": {"valence_band_top_eV": -0.72, "conduction_band_bottom_eV": 4.02}}, "host_static_permittivity_in_r²SCAN_principal_values": [20.1, 29.1, 47.3], "r²SCAN": {"moments_and_shares": "within VASP's atomic spheres", "nearest_atoms_of_the_replaced_atom_Å": {"O": [1.84, 1.91, 1.99, 1.99, 2.13, 2.16]}, "by_charge": {"+1": {"nearest_atoms_Å": {"O": [2.02, 2.05, 2.06, 2.22, 2.24, 2.39]}, "guest_off_its_site_Å": 0.31, "largest_move_of_a_host_atom_Å": 0.76, "the_cell's_moment_μB": 0, "highest_filled_orbital": {"eV": -0.05, "percent_on_the_guest": 0}, "lowest_empty_orbital": {"eV": 2.75, "percent_on_the_guest": 34}}, "0": {"nearest_atoms_Å": {"O": [2.08, 2.1, 2.12, 2.12, 2.19, 2.21]}, "guest_off_its_site_Å": 0.08, "largest_move_of_a_host_atom_Å": 0.3, "percent_of_the_trapped_carrier_on_the_guest": 1}, "-1": {"nearest_atoms_Å": {"O": [2.05, 2.09, 2.11, 2.13, 2.23, 2.23]}, "guest_off_its_site_Å": 0.02, "largest_move_of_a_host_atom_Å": 0.24, "the_cell's_moment_μB": 0, "highest_filled_orbital": {"eV": -0.11, "percent_on_the_guest": 0}, "lowest_empty_orbital": {"eV": 3.16, "percent_on_the_guest": 28}}, "-3": {"nearest_atoms_Å": {"O": [2.23, 2.26, 2.31, 2.35, 2.53, 2.54]}, "guest_off_its_site_Å": 0.18, "largest_move_of_a_host_atom_Å": 0.54, "the_cell's_moment_μB": 0, "highest_filled_orbital": {"eV": 1.66, "percent_on_the_guest": 32}, "lowest_empty_orbital": {"eV": 3.72, "percent_on_the_guest": 0}}}}, "HSE06": {"moments_and_shares": "Hirshfeld's and Voronoi's, in our DFT code", "nearest_atoms_of_the_replaced_atom_Å": {"O": [1.83, 1.91, 1.98, 1.99, 2.12, 2.15]}, "by_charge": {"+1": {"nearest_atoms_Å": {"O": [2.0, 2.04, 2.04, 2.18, 2.21, 2.38]}, "guest_off_its_site_Å": 0.31, "largest_move_of_a_host_atom_Å": 0.77, "the_cell's_moment_μB": 0, "highest_filled_orbital": {"eV": -0.06, "percent_on_the_guest": 0}, "lowest_empty_orbital": {"eV": 4.06, "percent_on_the_guest": 29}}, "0": {"nearest_atoms_Å": {"O": [2.06, 2.09, 2.11, 2.15, 2.16, 2.2]}, "guest_off_its_site_Å": 0.13, "largest_move_of_a_host_atom_Å": 0.3, "the_cell's_moment_μB": 1, "moment_on_the_guest_μB": 0.01, "highest_filled_orbital": {"eV": -0.15, "percent_on_the_guest": 0}, "lowest_empty_orbital": {"eV": 2.4, "percent_on_the_guest": 1}}, "-1": {"nearest_atoms_Å": {"O": [2.03, 2.08, 2.1, 2.13, 2.2, 2.22]}, "guest_off_its_site_Å": 0.02, "largest_move_of_a_host_atom_Å": 0.22, "the_cell's_moment_μB": 0, "highest_filled_orbital": {"eV": -0.12, "percent_on_the_guest": 0}, "lowest_empty_orbital": {"eV": 4.36, "percent_on_the_guest": 22}}, "-3": {"nearest_atoms_Å": {"O": [2.22, 2.26, 2.3, 2.37, 2.53, 2.56]}, "guest_off_its_site_Å": 0.19, "largest_move_of_a_host_atom_Å": 0.56, "the_cell's_moment_μB": 0, "highest_filled_orbital": {"eV": 2.01, "percent_on_the_guest": 30}, "lowest_empty_orbital": {"eV": 4.87, "percent_on_the_guest": 0}}}}, "DD-RSH-CAM": {"moments_and_shares": "Hirshfeld's and Voronoi's, in our DFT code", "nearest_atoms_of_the_replaced_atom_Å": {"O": [1.82, 1.9, 1.98, 1.99, 2.12, 2.14]}, "by_charge": {"+1": {"is_settled": false, "nearest_atoms_Å": {"O": [2.07, 2.08, 2.1, 2.14, 2.14, 2.18]}, "guest_off_its_site_Å": 0.13, "largest_move_of_a_host_atom_Å": 0.3, "the_cell's_moment_μB": 2, "moment_on_the_guest_μB": 0.01, "highest_filled_orbital": {"eV": -0.18, "percent_on_the_guest": 0}, "lowest_empty_orbital": {"eV": 3.64, "percent_on_the_guest": 0}}, "0": {"nearest_atoms_Å": {"O": [2.05, 2.08, 2.1, 2.14, 2.14, 2.2]}, "guest_off_its_site_Å": 0.14, "largest_move_of_a_host_atom_Å": 0.3, "the_cell's_moment_μB": 1, "moment_on_the_guest_μB": 0.01, "highest_filled_orbital": {"eV": -0.17, "percent_on_the_guest": 0}, "lowest_empty_orbital": {"eV": 4.08, "percent_on_the_guest": 2}}, "-1": {"nearest_atoms_Å": {"O": [2.02, 2.07, 2.09, 2.12, 2.19, 2.22]}, "guest_off_its_site_Å": 0.03, "largest_move_of_a_host_atom_Å": 0.21, "the_cell's_moment_μB": 0, "highest_filled_orbital": {"eV": -0.13, "percent_on_the_guest": 0}, "lowest_empty_orbital": {"eV": 5.36, "percent_on_the_guest": 21}}, "-3": {"nearest_atoms_Å": {"O": [2.21, 2.25, 2.3, 2.38, 2.54, 2.59]}, "guest_off_its_site_Å": 0.2, "largest_move_of_a_host_atom_Å": 0.57, "the_cell's_moment_μB": 0, "highest_filled_orbital": {"eV": 2.24, "percent_on_the_guest": 33}, "lowest_empty_orbital": {"eV": 5.76, "percent_on_the_guest": 0}}}}}, "structure": {"host": {"relaxed_in": "r²SCAN", "relaxed_by": "our DFT code", "cell": {"a": 12.823, "b": 4.867, "c": 5.535, "beta": 103.8}, "sites": [["Ta", "8f", 0.1403, 0.2463, 0.2657], ["O", "4e", 0, 0.1033, 0.25], ["O", "8f", 0.1103, 0.4453, 0.9752], ["O", "8f", 0.2049, 0.0705, 0.6276]], "starting_structure": "a calculated one from the Open Quantum Materials Database"}, "defect_in_r²SCAN": {"supercell_vectors_Å": [[6.411, -7.301, 0.028], [-7.755, -2.434, 5.341], [-5.068, -7.301, -5.397]], "the_16_nearest_atoms_from_the_guest_by_charge_Å": {"+1": [["O", -1.89, -0.72, -0.03], ["O", 0.08, 1.24, -1.63], ["O", 1.25, -1.44, -0.77], ["O", 0.46, -0.6, 2.09], ["O", 0.23, 1.93, 1.12], ["O", 1.66, 1.47, 0.9], ["O", -0.91, -1.43, -2.65], ["O", -0.5, -3.08, 1.17], ["O", 2.93, -1.07, 1.37], ["O", -2.7, 1.75, -1.21], ["Ta", -3.48, 0.27, -0.13], ["Ta", 2.3, 0.26, 2.69], ["Ta", 0.85, -2.18, -2.67], ["Ta", -0.54, -2.19, 2.79], ["Ta", 3.06, -2.16, -0.14], ["O", 2.67, 1.85, -1.95]], "0": [["O", -1.91, -0.81, -0.16], ["O", -0.75, 1.67, 1.03], ["O", -0.08, 0.91, -1.91], ["O", 1.07, -1.61, -0.89], ["O", 0.34, -0.82, 2.0], ["O", 1.9, 0.96, 0.57], ["Ta", 2.21, 0.08, 2.5], ["O", 2.83, -1.41, 1.33], ["O", -1.09, -1.66, -2.86], ["O", -2.85, 1.52, -1.36], ["O", -0.65, -3.29, 1.03], ["O", 0.99, 3.32, -0.82], ["Ta", -3.56, 0.02, -0.25], ["O", 2.41, 1.58, -2.16], ["Ta", -0.68, -2.39, 2.63], ["Ta", -0.66, 2.52, 2.63]], "-1": [["O", -0.06, 0.96, -1.81], ["O", -1.9, -0.85, -0.11], ["O", -0.75, 1.64, 1.1], ["O", 1.08, -1.65, -0.81], ["O", 0.35, -0.84, 2.03], ["O", 1.92, 0.94, 0.63], ["Ta", 2.2, 0.06, 2.54], ["O", -1.08, -1.68, -2.78], ["O", 2.84, -1.44, 1.39], ["O", -2.86, 1.51, -1.31], ["O", 1.02, 3.31, -0.75], ["Ta", -3.54, -0.01, -0.2], ["O", -0.65, -3.34, 1.09], ["O", 2.53, 1.59, -2.11], ["Ta", -0.67, -2.41, 2.68], ["Ta", 0.69, -2.4, -2.7]], "-3": [["O", -0.05, 1.01, -1.98], ["O", -2.01, -1.02, -0.14], ["O", -0.68, 1.87, 1.18], ["O", 1.35, -1.75, -0.81], ["O", 0.54, -0.85, 2.32], ["O", 2.18, 1.02, 0.82], ["O", -0.9, -1.66, -2.68], ["O", -2.71, 1.53, -1.2], ["Ta", -3.46, 0.03, -0.12], ["Ta", 2.29, 0.07, 2.62], ["O", -0.46, -3.27, 1.17], ["O", 1.16, 3.31, -0.67], ["O", 2.99, -1.44, 1.48], ["Ta", 0.87, -2.39, -2.61], ["Ta", 0.76, 2.47, -2.62], ["O", 2.65, 1.61, -1.99]]}}}, "notes": {"on all the methods": ["Charges from +1 to −3 were calculated, in a supercell of 70 atoms whose images lie 9.7 Å apart. There, at one mean-value k-point, away from Γ, VASP relaxed 88 defect structures with PBEsol, and then, with r²SCAN, the best at each charge that the defect held. A relaxation stops, often at its first step in the second functional, once it is predicted to gain under 4 meV more in the first or 8 meV in the second (16 after its first step), and that gain is counted. One that runs out of steps may have up to 50 meV left. The size correction (after Kumagai and Oba) uses a static permittivity of 20 to 47 by axis. Of the structures in PBEsol, 24 began from random distortions, at charges of +1, −1, −2 and −3, and eleven of these came to no usable end. Where PBEsol left other forms near the best there, the lowest few were relaxed in r²SCAN too. Next, one in PBEsol began from the best structure of a nearby charge. Last, at +1, 16 in PBEsol began with two of the host's O atoms joined. That stage found no clearly lower state that is counted.", "Spin–orbit coupling is left out, and could move a level in the 6p shell of Pb by half an eV or more, though hardly one in its 6s shell.", "Only the nearest neighbours are listed, so longer bonds may be left out.", "Every value leaves out spin–orbit coupling, which in r²SCAN narrows the host's gap by 0.03 eV (1%).", "The host was relaxed with its symmetry kept. On a coarser k-mesh that both codes took, VASP's gap with the supercell's PAW files differs from our DFT code's in HSE06 by −0.093 eV (−2.0%), and in DD-RSH-CAM by −0.162 eV (−2.9%). The conduction-band bottom is set by our DFT code's gap, so depths below it from VASP's cells would change by as much against VASP's own.", "DD-RSH-CAM's share of exact exchange comes from the electronic permittivity in r²SCAN, and wasn't made self-consistent. Fitted to the screening in the random-phase approximation on r²SCAN's bands, its inverse range is 1.43 Å⁻¹.", "The search can still miss a lower structure. In 91 settled defects of a random sample, twelve further random starting structures at each charge that they held lowered the least energy at some Fermi level by over 0.1 eV in 11, in r²SCAN's first supercell. The median of those falls was 0.4 eV (17% of the gap), and the largest 1.9 eV. Counting unstable charges too, 27 of 424 states fell by over 0.1 eV. This record's values include no such further random structures.", "To scale any error here, 0.1 eV is 2.1% of this crystal's gap in HSE06. The tests and other runs of ours that the methods' notes cite mostly used earlier builds of the programs."], "on r²SCAN": ["Aligned by the mean electrostatic potential, HSE06's valence-band top lies 0.72 eV below r²SCAN's, and its conduction-band bottom 0.39 eV above r²SCAN's, whose gap is 3.63 eV with the supercell's settings. Unless it is said below, a deep level stays put while those edges move, so its depth changes by that edge's shift.", "With r²SCAN, VASP also relaxed the states that are stable or nearly so in a larger supercell, of 168 atoms whose images lie 12.8 Å apart, and corrected them likewise. That changed their energies by +0.08 eV at +1, 0.00 eV at 0 with the hole trapped, +0.02 eV at −1, +0.05 eV at −2 and +0.13 eV at −3. The results include those changes, while the structures and the relaxation that follows a capture are the first cell's. Any other charge takes the change of the nearest one that was repeated without a trapped carrier. Counting from the valence-band top, the first cell alone gave (+1/0) unsettled at 0.45 eV; (0/−1) at 0.94 eV; (−1/−3) at 3.24 eV.", "The level (+1/0) isn't settled, since if the localised hole comes out too deep, it comes out too near the valence band. The crossing (+1/−1) doesn't depend on that, and lies 0.67 eV above the valence-band top. At the level (0/−1) the hole is localised on a single O (one with 1 Pb and 1 Ta neighbours). Its energy is taken from the orbital that it empties, in the distorted cell with that orbital filled, since r²SCAN would spread it out, and moves with the valence-band top from r²SCAN to HSE06. The level (−1/−3) takes more than one electron at once (negative U), and there the charge −2 lies 0.22 eV higher.", "At a charge of −1, it has 6 O at 2.05 to 2.23 Å, where Ta had 6 O at 1.84 to 2.15 Å. At a charge of +1, it has 6 O at 2.02 to 2.39 Å, where Ta had 6 O at 1.84 to 2.15 Å, and lies 0.3 Å off the site, and one O atom has moved 0.8 Å off its site, and two O have formed a bond of 1.52 Å. At a charge of −3, it has 6 O at 2.23 to 2.54 Å, where Ta had 6 O at 1.84 to 2.15 Å. At a charge of 0 the defect has the localised hole. 77% of its orbital is on one O, with 6% on another O nearby. The first O's bond to Ta, of 1.86 Å, lengthens by 0.22 Å, and its bond to Pb, of 2.05 Å, lengthens by 0.07 Å.", "At a charge of 0 the defect can capture an electron from the conduction-band bottom, which frees 3.78 eV. The atoms then move, by 3.2 amu^½ Å in mass-weighted distance, and give 1.26 eV to phonons, so the emission peaks at 2.52 eV. Of that relaxation, 0.34 eV is the correction for the cell's size, mostly for the ions' polarisation beyond it. The motion and its forces are only those within the cell. By the forces that set off that motion, the phonons' mean energy is 51 meV, and so the Huang–Rhys factor is 25. That makes the band 0.60 eV wide at half its height in the cold, and 0.69 eV at 300 K. The two states' parabolas cross 1.3 eV up, which is the classical barrier to capture without light. Any error in HSE06's gap passes into these energies. Stiff modes rule the phonons' mean energy, so the Huang–Rhys factor is a lower bound. In our tests of an earlier version of this method in GaN, emission peaks were 0.15 to 0.9 eV too low, or 4 to 26% of its gap.", "By this method a hole also traps itself in the perfect crystal, by 0.50 eV, so no more than the rest of its depth binds it to the defect.", "These numbers aren't settled, and are only for information. Counted from the valence-band top, the runs put the level (+1/0) at 0.37 eV.", "O₂ is taken as no richer than at 1000 K and 1 bar, and all else is at 0 K. With the Fermi level less than 0.91 eV below the conduction-band bottom its energy is below zero, so it would form until it had pushed the Fermi level back.", "The charge 0 is stable by only 0.29 eV, which is within this method's error, so it may not be stable at all. In such a compound of Ta, HSE06's gap may be too wide as well as too narrow, and the levels' depths err with it. The edges' error also passes into the formation energies of charged states, and of those with a shallow or localised carrier.", "The search didn't go past a charge of +1, at which two O are bonded to each other. Such a state can often take a further hole, so a higher charge may be stable.", "The chemical potentials rest on energies at 0 K in r²SCAN, by our DFT code, of the elements, the host and any competing phases, each relaxed within its symmetry and searched for lower magnetic states in small cells. Those phases were picked from lists of known and predicted crystals by earlier calculations and learned potentials' estimates, so one may have been missed. Unmeasured cells that seem to be only the host with a little of the guest weren't counted.", "Between the charges +1 and −1 this Pb's Bader charge changes by only 0.03 e, so the carriers that make that difference probably lie mostly on the host's atoms.", "This Pb has no valence electron left to give once the defect's charge is −1, so at +1 the further holes are on the host's atoms."], "on HSE06": ["Our DFT code then relaxed the perfect cell and six of the defect's structures in HSE06, on the same lattice. The perfect cell's atoms moved by up to 0.04 Å, which gained 0.10 eV, and the defect's structures were given the same moves beforehand. The valence-band top and the gap of 4.75 eV are HSE06's by our DFT code for the crystal's own cell, whose atoms were relaxed likewise, but on a k-mesh and with its symmetry kept. That widened the gap by 0.01 eV.", "At each structure's end our DFT code searched for a lower electronic state, with the net spin free. The atoms were held in that search, so it can miss a state that is lower only once they have moved. For the states that count it found none more than 0.03 eV lower.", "With r²SCAN, VASP also relaxed the states that are stable or nearly so in a larger supercell, of 168 atoms whose images lie 12.8 Å apart, and corrected them likewise. That changed their energies by +0.08 eV at +1, 0.00 eV at 0, +0.02 eV at −1, +0.05 eV at −2 and +0.13 eV at −3. HSE06 wasn't run in that cell, and its energies at those charges are given the same changes. Any other charge takes the change of the nearest one that was repeated without a trapped carrier. Where its own hole is spread and not trapped, that state takes the change of the one without it.", "As the Fermi level rises through the gap, the defect's charge goes from +1 to 0, then −1, then −3. (+1/0) lies 0.66 eV above the valence-band top and 4.09 eV below the conduction-band bottom. (0/−1) lies 0.94 eV above the valence-band top and 3.81 eV below the conduction-band bottom. (−1/−3) lies 3.36 eV above the valence-band top and 1.39 eV below the conduction-band bottom. It takes more than one electron at once (negative U), and there the charge −2 lies 0.28 eV higher.", "Counting from the valence-band top, the study from r²SCAN's energies, in HSE06's gap of 4.74 eV on r²SCAN's structure, has (+1/0) unsettled at 0.37 eV; (0/−1) at 0.96 eV; (−1/−3) at 3.29 eV. That study's energy at a charge of 0 isn't plain r²SCAN's, whose self-interaction tends to spread a carrier. The trapped hole's energy is taken from its orbital, as calculated in the same structure without that carrier.", "At a charge of −1, it has 6 O at 2.03 to 2.22 Å, where Ta had 6 O at 1.83 to 2.15 Å. At a charge of 0, with one unpaired electron and 83% of the atoms' spin on one O, it has 6 O at 2.06 to 2.20 Å, where Ta had 6 O at 1.83 to 2.15 Å. At a charge of +1, it has 6 O at 2.00 to 2.38 Å, where Ta had 6 O at 1.83 to 2.15 Å, and lies 0.3 Å off the site, and one O atom has moved 0.8 Å off its site, and two O have formed a bond of 1.48 Å. At a charge of −3, it has 6 O at 2.22 to 2.56 Å, where Ta had 6 O at 1.83 to 2.15 Å.", "The defect's own relaxation in HSE06 gained 0.05 eV at +1, 0.02 eV at 0, 0.01 eV at −1, 0.01 eV at −2 and 0.02 eV at −3. With self-interaction taken out, the study in r²SCAN traps a hole 0.96 eV from the valence-band top, at a charge of 0. Methods can differ by half an eV or more on such a carrier, even on one structure.", "At a charge of 0 the defect can capture an electron from the conduction-band bottom, which frees 3.81 eV. The atoms then move, by 3.5 amu^½ Å in mass-weighted distance, and give 1.50 eV to phonons, so the emission peaks at 2.31 eV. Of that relaxation, 0.35 eV is the correction for the cell's size, mostly for the ions' polarisation beyond it. The motion and its forces are only those within the cell. By the forces that set off that motion, the phonons' mean energy is 49 meV, and so the Huang–Rhys factor is 31. That makes the band 0.64 eV wide at half its height in the cold, and 0.74 eV at 300 K. The two states' parabolas cross 0.89 eV up, which is the classical barrier to capture without light. Any error in HSE06's gap passes into these energies. Stiff modes rule the phonons' mean energy, so the Huang–Rhys factor is a lower bound. This hybrid's light, as it's calculated here, wasn't checked against measurement.", "In the study in r²SCAN, the last hole at a charge of +1 is bound hardly more deeply, if at all, than one that traps itself in the perfect crystal, which gains 0.50 eV with its self-interaction avoided. So it may belong or pass to the host, and that charge may not be stable. In such a compound of Ta, HSE06's gap may be too wide as well as too narrow, and the levels' depths err with it.", "The search didn't go past a charge of +1, at which two O are bonded to each other. Such a state can often take a further hole, so a higher charge may be stable.", "The search can miss holes that are trapped on separate anions, and the hybrid was given a further start for them only where its notes say so, on one choice of atoms. So a state with several holes may lie lower than any here, by some tenths of an eV or more, which would move or add levels on the valence band's side.", "This Pb has no valence electron left to give once the defect's charge is −1, so at +1 the further holes are on the host's atoms."], "on DD-RSH-CAM": ["Our DFT code then relaxed the perfect cell and seven of the defect's structures in DD-RSH-CAM, on the same lattice. The perfect cell's atoms moved by up to 0.07 Å, which gained 0.39 eV, and the defect's structures were given the same moves beforehand. The valence-band top and the gap of 5.64 eV are DD-RSH-CAM's by our DFT code for the crystal's own cell, whose atoms were relaxed likewise, but on a k-mesh and with its symmetry kept. That widened the gap by 0.02 eV. DD-RSH-CAM's share of exact exchange falls from 100% at short range to 19% at long range, which is the inverse of the crystal's electronic permittivity, and is half way between at 0.3 Å. Where a band edge is made of d levels whose shell isn't full, DD-RSH-CAM's gap can be far too wide: by 1 to 3 eV in the monoxides from MnO to NiO (Liu et al., 2020, J. Phys.: Condens. Matter 32, 015502). In our tests it is 0.7 eV too wide in TiO₂, whose shell is empty, and in LiCoO₂, whose cobalt has no moment, it is 6.5 eV where HSE06 gives 4.2.", "A charge of +1 isn't counted, since its last carriers may belong to the host, and stay near the defect only in so small a cell. But it may be a real state of the defect.", "At each structure's end our DFT code searched for a lower electronic state, with the net spin free. The atoms were held in that search, so it can miss a state that is lower only once they have moved. For the states that count it found none more than 0.03 eV lower.", "At a charge of +1 the defect was also relaxed from this hybrid's state at a charge of 0, with a further hole put on another O nearby, which gave the state that counts, whose gain on relaxing is from there. It takes the larger supercell's change at 0, whatever is said of its own charge.", "With r²SCAN, VASP also relaxed the states that are stable or nearly so in a larger supercell, of 168 atoms whose images lie 12.8 Å apart, and corrected them likewise. That changed their energies by +0.08 eV at +1, 0.00 eV at 0, +0.02 eV at −1, +0.05 eV at −2 and +0.13 eV at −3. DD-RSH-CAM wasn't run in that cell, and its energies at those charges are given the same changes. Any other charge takes the change of the nearest one that was repeated without a trapped carrier. Where its own hole is spread and not trapped, that state takes the change of the one without it.", "As the Fermi level rises through the gap, the defect's charge seems to go from +1 to 0, then −1, then −3. (+1/0) isn't settled, and came out 1.33 eV above the valence-band top and 4.31 eV below the conduction-band bottom. (0/−1) lies 1.83 eV above the valence-band top and 3.81 eV below the conduction-band bottom. (−1/−3) lies 4.01 eV above the valence-band top and 1.64 eV below the conduction-band bottom. It takes more than one electron at once (negative U), and there the charge −2 lies 0.32 eV higher.", "Counting from the valence-band top, the study from r²SCAN's energies, in HSE06's gap of 4.7 eV, has (+1/0) unsettled at 0.37 eV; (0/−1) at 0.96 eV; (−1/−3) at 3.29 eV. That puts (0/−1) 3.78 eV and (−1/−3) 1.45 eV below HSE06's conduction-band bottom. That study's energy at a charge of 0 isn't plain r²SCAN's, whose self-interaction tends to spread a carrier. The trapped hole's energy is taken from its orbital, as calculated in the same structure without that carrier.", "At a charge of −1, it has 6 O at 2.02 to 2.22 Å, where Ta had 6 O at 1.82 to 2.14 Å. At a charge of 0, with one unpaired electron and 86% of the atoms' spin on one O, it has 6 O at 2.05 to 2.20 Å, where Ta had 6 O at 1.82 to 2.14 Å. At a charge of +1, with two unpaired electrons and 86% of the atoms' spin on two O, it has 6 O at 2.07 to 2.18 Å, where Ta had 6 O at 1.82 to 2.14 Å. At a charge of −3, it has 6 O at 2.21 to 2.59 Å, where Ta had 6 O at 1.82 to 2.14 Å.", "The defect's own relaxation in DD-RSH-CAM gained 0.51 eV at +1, 0.04 eV at 0, 0.02 eV at −1, 0.02 eV at −2 and 0.05 eV at −3. With self-interaction taken out, the study in r²SCAN traps a hole 0.96 eV from the valence-band top, at a charge of 0. Methods can differ by half an eV or more on such a carrier, even on one structure.", "At a charge of 0 the defect can capture an electron from the conduction-band bottom, which frees 3.81 eV. The atoms then move, by 3.7 amu^½ Å in mass-weighted distance, and give 1.63 eV to phonons, so the emission peaks at 2.18 eV. Of that relaxation, 0.35 eV is the correction for the cell's size, mostly for the ions' polarisation beyond it. The motion and its forces are only those within the cell. By the forces that set off that motion, the phonons' mean energy is 49 meV, and so the Huang–Rhys factor is 33. That makes the band 0.67 eV wide at half its height in the cold, and 0.78 eV at 300 K. The two states' parabolas cross 0.73 eV up, which is the classical barrier to capture without light. Any error in DD-RSH-CAM's gap passes into these energies. Stiff modes rule the phonons' mean energy, so the Huang–Rhys factor is a lower bound. This hybrid's light, as it's calculated here, wasn't checked against measurement.", "The search can miss holes that are trapped on separate anions, and the hybrid was given a further start for them only where its notes say so, on one choice of atoms. So a state with several holes may lie lower than any here, by some tenths of an eV or more, which would move or add levels on the valence band's side.", "A further hole began with its spin parallel to the others. "]}, "run_times": ["HSE06 single point, with a search for lower states, in our DFT code, 2 runs (70 atoms): 296 to 444 s each on 8 vCPUs (AMD EPYC, Intel Xeon).", "HSE06 relaxation, with a search for lower states, in our DFT code (70 atoms): 16 s on one H200.", "HSE06 band edges of the host in our DFT code (14 atoms): 24 s on 16 vCPUs (AMD EPYC).", "HSE06 relaxation of the host's own cell in our DFT code (14 atoms): 191 s on 8 vCPUs (Intel Xeon).", "HSE06 band edges of the host in our DFT code (14 atoms): 157 s on 8 vCPUs (Intel Xeon).", "HSE06 relaxation, with a search for lower states, in our DFT code, 6 runs (70 atoms): 465 to 4,188 s each on 8 vCPUs (AMD EPYC, Intel Xeon).", "DD-RSH-CAM single point, with a search for lower states, in our DFT code, 2 runs (70 atoms): 431 to 620 s each on 8 vCPUs (AMD EPYC, Intel Xeon).", "DD-RSH-CAM relaxation, with a search for lower states, in our DFT code, 8 runs (70 atoms): 625 to 4,116 s each on 8 vCPUs (AMD EPYC, Intel Xeon).", "DD-RSH-CAM band edges of the host in our DFT code (14 atoms): 86 s on 16 vCPUs (AMD EPYC).", "DD-RSH-CAM relaxation of the host's own cell in our DFT code (14 atoms): 487 s on 8 vCPUs (Intel Xeon).", "DD-RSH-CAM band edges of the host in our DFT code (14 atoms): 159 s on 8 vCPUs (AMD EPYC).", "HSE06 single point of a reference in our DFT code, 2 runs (1 atoms): 18 to 27 s each on 8 vCPUs (AMD EPYC).", "r²SCAN single point, with a search for lower states, in our DFT code, 5 runs (70 atoms): 41 to 101 s each on 8 vCPUs (AMD EPYC, Intel Xeon).", "r²SCAN single point of a reference in our DFT code, 2 runs (1 atoms): 4 s each on 8 vCPUs (AMD EPYC).", "G₀W₀ of the host in our DFT code (14 atoms): 18 s on 16 vCPUs (AMD EPYC).", "G₀W₀ of a doped supercell in our DFT code, 2 runs (70 atoms): 71 to 228 s each on 16 vCPUs (AMD EPYC, Intel Xeon)."]}